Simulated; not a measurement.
{"formula": "Sc2Si2O7", "space_group": "Fd-3m", "property": "pair of antisites", "of": {"defect": "Sc and Si on each other's sites", "charge": 0}, "method": {"name": "r²SCAN supercell, relaxed in a fixed cell", "program": "dft", "known_error": "It wasn't checked against measurement; in our tests larger cells changed it by up to 0.52 eV, and may change it by more where the two atoms aren't neighbours or leave their sites."}, "notes": ["Two nearby atoms of unlike elements, from among Sc and Si, were exchanged in a supercell of 132 atoms that repeats every 11.4 Å, and all atoms were relaxed in the fixed cell.", "Only the neutral defect was calculated, though in a crystal with a gap a charged one may cost less.", "The remaining notes are on the crystal's structure and ground state.", "The measured crystal that matches it was made under high pressure, and may be only metastable at normal pressure.", "A real form can lie above another if it is made at high pressure or temperature. DFT can also misrank two forms, as r²SCAN puts rutile above anatase, and hcp Co above bcc.", "The gap in r²SCAN is typically 20 to 30% too narrow, by our tests."], "caution": "The crystal's structure or ground state is in some doubt; see the notes after the results.", "structure": {"origin_choice": 2, "cell": {"a": 9.286}, "sites": [["Sc", "16c", 0, 0, 0], ["Si", "16d", 0.5, 0.5, 0.5], ["O", "8a", 0.125, 0.125, 0.125], ["O", "48f", 0.4261, 0.125, 0.125]], "relaxed_in": "r²SCAN", "starting_structure": "a measured one from the Crystallography Open Database"}, "values": {"energy_to_exchange_two_nearby_atoms_eV": 4.07}, "ground_state": {"method": "r²SCAN", "program": "dft", "energy_above_hull_meV_per_atom": 68, "magnetic_order": "none"}, "notes_on_the_results": {"notes": ["The pair is Sc–Si (3.28 Å), whose exchange takes 4.07 eV.", "The mean distance to the atoms that were nearest to each site goes from 2.01 to 1.71 Å with Si on Sc's site (2 O) and from 1.78 to 2.00 Å with Sc on Si's site (6 O). The distances that shorten by 0.4 Å or more, to under 3.6 Å, are 3 O–Si from 2.32 to 1.76 Å, 2 Si–Si from 3.28 to 2.75 Å, 1 O–Si from 3.73 to 3.07 Å, 2 O–Si from 3.73 to 3.23 Å, 1 O–O from 2.80 to 2.39 Å, 1 O–Si from 3.73 to 3.29 Å and 4 more, which may include new bonds. One Si atom moves by 0.8 Å.", "The crystal's gap in r²SCAN is 4.32 eV, and the swap leaves 4.0 empty states in it, about 3.9 eV above the valence band.", "A learned potential (PET-OMat) gave DFT its first guess. It also pushed the atoms around this pair to look for other minima, and the lowest that it reached in that way led DFT to the form that counts. Also relaxed: the same pair from its first guess, 0.18 eV higher.", "The remaining notes are on the crystal's structure and ground state.", "The crystal lies 68 meV per atom above another structure of this formula, a measured one (COD 1528085) in space group C2/m."]}, "run_times": {"this_property": ["The learned potential PET-OMat, relaxations of a supercell with an antisite pair (132 atoms, 1 defect position): 2.4 min on 16 vCPUs (AMD EPYC).", "r²SCAN relaxation in a fixed cell, 3 runs (132 atoms, 5 k-points): from 40 s (5 steps) to 50 s (6 steps) on 16 vCPUs (AMD EPYC), summing to 2.2 min.", "r²SCAN single point, 6 runs (132 atoms): from 48 s (5 k-points, spin-polarised) to 97 s (18 k-points) on 16 vCPUs (AMD EPYC), summing to 6.8 min.", "r²SCAN single point, 2 runs (22 atoms): 9 s (30 k-points) and 14 s (108 k-points) on 4 vCPUs (AMD EPYC).", "Together these used 3.1 vCPU-hours.", "Its runs, timed or not, include those on the perfect crystal."]}}